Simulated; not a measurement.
{"material": "Al on GaAs(001)", "family": "semiconductors under one contact", "design": {"semiconductor": "GaAs", "face": "(001)", "contact": "Al"}, "name": "Al on GaAs(001)", "semiconductor": "GaAs", "semiconductor_face": "(001)", "contact": "Al", "contact_structure": "fcc", "contact_space_group": "Fm-3m", "spin": "none, so any magnetic order is left out", "terminating_element": null, "segregated_element": null, "method": "Periodic cells of alternating semiconductor and contact, each with two interfaces and its own orientation of the contact, which takes the strain. The learned potential PET-MAD chose each cell's endings and arrangement. Our DFT code then relaxed all but the semiconductor's middle in r²SCAN (PAW, 480 eV). A barrier joins r²SCAN's Fermi level to the bulk's HSE06 band edges through the electrostatic potential in that middle, with spin–orbit coupling in the valence edge. It and the interface energy are means of the cell's two interfaces. The interface energy is against the bulk semiconductor and the strained contact, whose strain energy is the learned potential's, at the chemical potentials given, and against the pure element for any added atoms. A relaxation has settled once its forces are under 0.12 eV/Å and the next step promises under 0.03 eV, or once they are under 0.35 eV/Å and two steps have gained under 0.03 eV.", "check_against_measurements": {"summary": "The calculated electron barriers were compared with 84 published values, for cleanly laid metals and a few silicides on 16 semiconductors, and their difference between two semiconductors under one contact was 0.42 eV off (root mean square), or 0.38 eV without two partly finished cases. Diamond, SiC, GaN and ZnO were then set aside, as their barriers had been 0.6 to 1.2 eV off in separate checks of changing the contact, and on the other eleven it was 0.30 eV off, against 0.58 eV for predicting none, with barriers that were 0.16 eV too low on average, and nearly 0.4 eV on ZnS, ZnTe and CdTe. The difference between two contacts on one III–V crystal was worse than predicting none, and so was that between two nitrides or other such compounds on Si or Ge. On Ge, counting a later comparison, six of the seven contacts that were calculated under 0.35 eV measure 0.49 to 0.60. The ordered alloys, InAs, GaSb, AlSb, AlP, BP, BAs, BeTe, CdSe, the polar faces of CdS, compound contacts on any of these but Si and Ge, hole barriers, interface energies and the effect of changing the face are unchecked.", "properties": {"electron barrier": {"bar": "missed, with an error in a change of 0.42 eV, against a bar of 0.40 and 1.50 for predicting no change, once two partly finished cases are counted", "least_change_taken_as_resolved": "0.45 eV"}}, "failed": {"a barrier's change between two contacts on one III–V crystal": "an error in a change of 0.22 eV, against a bar of 0.40 and 0.17 for predicting no change", "a barrier's change between two nitrides or other such compounds on Si or Ge": "an error in a change of 0.36 eV, against a bar of 0.40 and 0.26 for predicting no change"}}, "notes": ["arsenic's chemical potential is against its layers as r²SCAN relaxed them, which lie much further apart than in grey arsenic", "every interface is clean and at 0 K; the search lets the outer 3 to 4 Å of each crystal mix, which for a reactive metal can take up most or all of the contact, as that may be only 11 Å thick", "the search is short and can miss the lowest arrangement, and the barriers have no image lowering or band bending", "the k-mesh is shifted to leave out the zone's centre, so states at a band's very edge aren't sampled; a negative barrier means that the Fermi level lies in the band, and its size is rough", "VASP supplied the band edges' small steps from the k-mesh to the true extrema, and the spin–orbit shift"], "caution": "Some of these results are doubtful; see the notes after them.", "electron_barrier_eV": 0.59, "hole_barrier_eV": 0.64, "hse06_band_gap_eV": 1.23, "interface_energy_J_per_m2": 0.61, "values_are": "means over the cells", "cells_without_a_result": 0, "barrier_standard_error_eV": 0.07, "barrier_standard_error_is": "from the 0.14 eV by which such a contact's cells usually scatter", "chemical_potentials_against_the_elements_eV": {"Ga": -0.45, "As": -0.45, "Al": 0.0}, "cells": [{"contact_face": "(100)", "contact_strains_percent": [0.4, 0.4], "area_angstrom2": 64.3, "formula": "Al48As36Ga32", "electron_barrier_eV": 0.6, "hole_barrier_eV": 0.63, "interface_energy_J_per_m2": 0.46, "k_mesh": [4, 4, 1], "largest_force_eV_per_angstrom": 0.035, "relaxation_settled": true, "thickest_mixed_layer_angstrom": 0.0, "contact_atoms": 48, "contact_atoms_over_3.6_angstrom_from_the_semiconductors": 32, "structure_from_the_learned_potential": {"lattice_angstrom": [[8.019, 0.0, 0.0], [0.0, 8.019, 0.0], [-2.012, -1.999, 37.614]], "species": ["Al", "Al", "Al", "Al", "Al", "Al", "Al", "Al", "Al", "Al", "Al", "Al", "As", "As", "As", "As", "Ga", "Ga", "Ga", "Ga", "As", "As", "As", "As", "Ga", "Ga", "Ga", "Ga", "As", "As", "As", "As", "Ga", "Ga", "Ga", "Ga", "As", "As", "As", "As", "Ga", "Ga", "Ga", "Ga", "As", "As", "As", "As", "Ga", "Ga", "Ga", "Ga", "As", "As", "As", "As", "Ga", "Ga", "Ga", "Ga", "As", "As", "As", "As", "Ga", "Ga", "Ga", "Ga", "As", "As", "As", "As", "Ga", "Ga", "Ga", "Ga", "As", "As", "As", "As", "Al", "Al", "Al", "Al", "Al", "Al", "Al", "Al", "Al", "Al", "Al", "Al", "Al", "Al", "Al", "Al", "Al", "Al", "Al", "Al", "Al", "Al", "Al", "Al", "Al", "Al", "Al", "Al", "Al", "Al", "Al", "Al", "Al", "Al", "Al", "Al"], "cartesian_positions_angstrom": [[4.009, 2.006, -14.88], [8.019, 2.006, -14.88], [4.009, 6.016, -14.88], [8.019, 6.016, -14.88], [6.013, 4.014, -14.725], [2.004, 0.004, -14.725], [6.013, 0.004, -14.725], [2.004, 4.014, -14.725], [8.017, 4.004, -12.872], [4.007, 8.013, -12.872], [4.007, 4.004, -12.872], [-0.002, 8.013, -12.872], [4.013, 6.008, -11.377], [0.003, 6.008, -11.378], [0.003, 1.998, -11.377], [4.013, 1.998, -11.376], [2.007, 6.011, -9.93], [6.017, 6.01, -9.93], [6.017, 2.001, -9.929], [2.007, 2.001, -9.929], [2.007, 4.006, -8.515], [6.016, 4.005, -8.515], [2.007, 8.014, -8.515], [6.016, 8.014, -8.515], [0.001, 4.008, -7.089], [0.001, -0.002, -7.09], [4.011, 4.007, -7.089], [4.011, -0.002, -7.089], [4.01, 6.012, -5.674], [4.01, 2.002, -5.673], [8.02, 6.012, -5.674], [8.02, 2.002, -5.674], [6.015, 2.005, -4.253], [6.015, 6.015, -4.253], [2.005, 2.005, -4.253], [2.005, 6.015, -4.253], [6.015, 4.01, -2.835], [6.015, 0.0, -2.835], [2.005, 4.01, -2.835], [2.005, 0.0, -2.835], [0.0, 0.0, -1.418], [0.0, 4.01, -1.418], [4.01, 0.0, -1.418], [4.01, 4.01, -1.418], [0.0, 2.005, 0.0], [0.0, 6.015, 0.0], [4.01, 2.005, 0.0], [4.01, 6.015, 0.0], [2.005, 6.015, 1.418], [2.005, 2.005, 1.418], [6.015, 6.015, 1.418], [6.015, 2.005, 1.418], [2.005, 0.0, 2.835], [2.005, 4.01, 2.835], [6.015, 0.0, 2.835], [6.015, 4.01, 2.835], [4.01, 4.01, 4.253], [4.01, 0.0, 4.253], [8.019, 4.01, 4.253], [8.019, 0.0, 4.253], [4.009, 6.014, 5.674], [4.009, 2.005, 5.673], [8.018, 6.014, 5.673], [8.018, 2.005, 5.672], [2.003, 2.007, 7.088], [6.014, 2.007, 7.089], [2.003, 6.017, 7.09], [6.014, 6.017, 7.09], [2.003, 8.022, 8.514], [2.003, 4.01, 8.514], [6.012, 8.022, 8.514], [6.012, 4.01, 8.514], [-0.002, 8.023, 9.928], [-0.002, 4.015, 9.928], [4.007, 8.023, 9.929], [4.007, 4.015, 9.929], [4.006, 2.009, 11.375], [-0.004, 2.009, 11.374], [8.015, 6.018, 11.376], [4.006, 6.018, 11.377], [6.01, 2.004, 12.868], [2.0, 6.014, 12.868], [2.0, 2.004, 12.867], [6.01, 6.014, 12.868], [6.005, 4.012, 14.72], [1.995, 8.022, 14.72], [6.005, 8.022, 14.72], [1.995, 4.012, 14.72], [8.011, 2.01, 14.873], [4.001, 2.01, 14.873], [4.001, 6.02, 14.873], [8.011, 6.02, 14.873], [6.006, 6.024, 16.82], [4.001, 4.02, 16.773], [6.006, 2.014, 16.82], [4.001, 0.01, 16.773], [1.996, 6.024, 16.82], [8.01, 4.02, 16.773], [1.996, 2.014, 16.82], [8.01, 0.01, 16.773], [4.001, 6.024, 18.817], [1.997, 4.018, 18.793], [4.001, 2.014, 18.817], [1.997, 0.008, 18.793], [8.01, 6.024, 18.817], [6.007, 4.018, 18.793], [8.01, 2.014, 18.817], [6.007, 0.008, 18.793], [1.996, 6.023, 20.79], [8.011, 4.02, 20.837], [1.996, 2.013, 20.79], [8.011, 0.011, 20.837], [6.006, 6.023, 20.79], [4.001, 4.02, 20.837], [6.006, 2.013, 20.79], [4.001, 0.011, 20.837]]}, "structure_relaxed_in_r2scan": {"lattice_angstrom": [[8.019, 0.0, 0.0], [0.0, 8.019, 0.0], [-2.011, -1.998, 37.793]], "species": ["Al", "Al", "Al", "Al", "Al", "Al", "Al", "Al", "Al", "Al", "Al", "Al", "As", "As", "As", "As", "Ga", "Ga", "Ga", "Ga", "As", "As", "As", "As", "Ga", "Ga", "Ga", "Ga", "As", "As", "As", "As", "Ga", "Ga", "Ga", "Ga", "As", "As", "As", "As", "Ga", "Ga", "Ga", "Ga", "As", "As", "As", "As", "Ga", "Ga", "Ga", "Ga", "As", "As", "As", "As", "Ga", "Ga", "Ga", "Ga", "As", "As", "As", "As", "Ga", "Ga", "Ga", "Ga", "As", "As", "As", "As", "Ga", "Ga", "Ga", "Ga", "As", "As", "As", "As", "Al", "Al", "Al", "Al", "Al", "Al", "Al", "Al", "Al", "Al", "Al", "Al", "Al", "Al", "Al", "Al", "Al", "Al", "Al", "Al", "Al", "Al", "Al", "Al", "Al", "Al", "Al", "Al", "Al", "Al", "Al", "Al", "Al", "Al", "Al", "Al"], "cartesian_positions_angstrom": [[4.009, 2.004, -14.86], [8.019, 2.004, -14.86], [4.009, 6.013, -14.86], [8.019, 6.013, -14.86], [6.014, 4.009, -14.766], [2.005, -0.001, -14.766], [6.014, -0.001, -14.766], [2.005, 4.009, -14.766], [8.02, 4.008, -12.886], [4.01, 8.018, -12.886], [4.01, 4.008, -12.886], [0.0, 8.018, -12.886], [4.01, 6.014, -11.371], [0.0, 6.014, -11.371], [0.0, 2.004, -11.371], [4.01, 2.004, -11.371], [2.005, 6.014, -9.932], [6.015, 6.014, -9.932], [6.015, 2.004, -9.931], [2.005, 2.004, -9.931], [2.005, 4.009, -8.514], [6.015, 4.009, -8.514], [2.005, 8.019, -8.514], [6.015, 8.019, -8.514], [0.0, 4.009, -7.095], [0.0, -0.001, -7.095], [4.01, 4.009, -7.094], [4.01, -0.001, -7.094], [4.01, 6.014, -5.674], [4.01, 2.004, -5.674], [8.02, 6.014, -5.674], [8.02, 2.004, -5.674], [6.015, 2.005, -4.253], [6.015, 6.015, -4.253], [2.005, 2.005, -4.253], [2.005, 6.015, -4.253], [6.015, 4.01, -2.835], [6.015, 0.0, -2.835], [2.005, 4.01, -2.835], [2.005, 0.0, -2.835], [0.0, 0.0, -1.418], [0.0, 4.01, -1.418], [4.01, 0.0, -1.418], [4.01, 4.01, -1.418], [0.0, 2.005, 0.0], [0.0, 6.015, 0.0], [4.01, 2.005, 0.0], [4.01, 6.015, 0.0], [2.005, 6.015, 1.418], [2.005, 2.005, 1.418], [6.015, 6.015, 1.418], [6.015, 2.005, 1.418], [2.005, 0.0, 2.835], [2.005, 4.01, 2.835], [6.015, 0.0, 2.835], [6.015, 4.01, 2.835], [4.01, 4.01, 4.253], [4.01, 0.0, 4.253], [8.019, 4.01, 4.253], [8.019, 0.0, 4.253], [4.009, 6.015, 5.669], [4.009, 2.005, 5.669], [8.018, 6.015, 5.669], [8.018, 2.005, 5.668], [2.003, 2.006, 7.084], [6.013, 2.006, 7.084], [2.003, 6.016, 7.084], [6.013, 6.016, 7.084], [2.003, 8.021, 8.498], [2.003, 4.011, 8.498], [6.012, 8.021, 8.498], [6.012, 4.011, 8.498], [-0.002, 8.022, 9.91], [-0.002, 4.012, 9.91], [4.007, 8.022, 9.91], [4.007, 4.012, 9.91], [4.006, 2.008, 11.344], [-0.004, 2.008, 11.344], [8.016, 6.017, 11.345], [4.006, 6.017, 11.345], [6.01, 2.009, 12.855], [2.001, 6.019, 12.855], [2.001, 2.009, 12.855], [6.01, 6.019, 12.855], [6.008, 4.015, 14.727], [1.999, 8.024, 14.727], [6.008, 8.024, 14.727], [1.999, 4.015, 14.727], [8.014, 2.01, 14.821], [4.004, 2.01, 14.821], [4.004, 6.02, 14.821], [8.014, 6.02, 14.821], [6.008, 6.021, 16.877], [4.004, 4.016, 16.804], [6.008, 2.011, 16.878], [4.004, 0.006, 16.804], [1.999, 6.021, 16.877], [8.013, 4.016, 16.804], [1.999, 2.011, 16.878], [8.013, 0.006, 16.804], [4.003, 6.021, 18.863], [1.998, 4.016, 18.882], [4.003, 2.011, 18.863], [1.998, 0.006, 18.882], [8.013, 6.021, 18.863], [6.008, 4.016, 18.882], [8.013, 2.011, 18.863], [6.008, 0.006, 18.882], [1.998, 6.022, 20.869], [8.013, 4.017, 20.944], [1.998, 2.012, 20.869], [8.013, 0.007, 20.944], [6.008, 6.022, 20.869], [4.003, 4.017, 20.944], [6.008, 2.012, 20.869], [4.003, 0.007, 20.944]]}}, {"contact_face": "(100)", "contact_strains_percent": [0.4, 0.4], "area_angstrom2": 80.4, "formula": "Al61As45Ga40", "electron_barrier_eV": 0.55, "hole_barrier_eV": 0.68, "interface_energy_J_per_m2": 0.66, "rough_electron_barriers_at_the_semiconductors_upper_and_lower_faces_from_the_field_in_its_middle_eV": [0.64, 0.46], "k_mesh": [4, 4, 1], "largest_force_eV_per_angstrom": 0.044, "relaxation_settled": true, "thickest_mixed_layer_angstrom": 0.0, "contact_atoms": 61, "contact_atoms_over_3.6_angstrom_from_the_semiconductors": 47, "structure_from_the_learned_potential": {"lattice_angstrom": [[4.01, 8.019, 0.0], [-8.019, 4.01, 0.0], [0.963, 0.733, 37.878]], "species": ["Al", "Al", "Al", "Al", "Al", "Al", "Al", "Al", "Al", "Al", "Al", "Al", "Al", "Al", "Al", "Al", "As", "As", "As", "As", "As", "Ga", "Ga", "Ga", "Ga", "Ga", "As", "As", "As", "As", "As", "Ga", "Ga", "Ga", "Ga", "Ga", "As", "As", "As", "As", "As", "Ga", "Ga", "Ga", "Ga", "Ga", "As", "As", "As", "As", "As", "Ga", "Ga", "Ga", "Ga", "Ga", "As", "As", "As", "As", "As", "Ga", "Ga", "Ga", "Ga", "Ga", "As", "As", "As", "As", "As", "Ga", "Ga", "Ga", "Ga", "Ga", "As", "As", "As", "As", "As", "Ga", "Ga", "Ga", "Ga", "Ga", "As", "As", "As", "As", "As", "Ga", "Ga", "Ga", "Ga", "Ga", "As", "As", "As", "As", "As", "Al", "Al", "Al", "Al", "Al", "Al", "Al", "Al", "Al", "Al", "Al", "Al", "Al", "Al", "Al", "Al", "Al", "Al", "Al", "Al", "Al", "Al", "Al", "Al", "Al", "Al", "Al", "Al", "Al", "Al", "Al", "Al", "Al", "Al", "Al", "Al", "Al", "Al", "Al", "Al", "Al", "Al", "Al", "Al", "Al"], "cartesian_positions_angstrom": [[-4.417, 7.483, -15.177], [0.454, 1.051, -15.066], [0.826, 3.938, -15.043], [-4.779, 4.63, -15.02], [1.337, 6.654, -14.975], [-1.956, 4.329, -14.949], [-3.874, 10.269, -14.952], [-2.316, 1.5, -14.926], [-1.098, 9.886, -14.853], [-1.578, 7.123, -14.806], [-5.966, 6.31, -13.244], [3.185, 7.966, -12.97], [0.237, 8.054, -12.896], [-3.462, 8.013, -12.851], [-3.466, 3.989, -12.762], [-0.505, 4.026, -12.712], [-4.019, 10.036, -11.497], [-0.018, 1.916, -11.451], [-0.017, 6.046, -11.387], [-3.979, 2.004, -11.383], [-3.989, 6.02, -11.376], [-2.036, 10.082, -9.996], [2.021, 5.94, -9.986], [-6.037, 5.999, -9.91], [-2.01, 1.981, -9.889], [-1.958, 6.05, -9.876], [2.018, 7.96, -8.539], [-2.01, 8.08, -8.529], [-6.019, 8.002, -8.51], [-6.015, 4.003, -8.509], [-1.997, 4.01, -8.504], [0.006, 8.023, -7.107], [-4.005, 8.021, -7.091], [4.0, 8.008, -7.089], [-4.004, 4.007, -7.083], [0.0, 4.008, -7.073], [-4.006, 1.999, -5.678], [-4.008, 6.016, -5.677], [-4.011, 10.019, -5.672], [-0.0, 1.994, -5.675], [-0.001, 6.021, -5.679], [2.005, 6.015, -4.253], [-2.005, 2.005, -4.253], [-2.005, 6.015, -4.253], [-2.005, 10.024, -4.253], [-6.015, 6.015, -4.253], [2.005, 8.019, -2.835], [-2.005, 4.01, -2.835], [-2.005, 8.019, -2.835], [-6.015, 4.01, -2.835], [2.005, 4.01, -2.835], [-4.01, 8.019, -1.418], [4.01, 8.019, -1.418], [0.0, 4.01, -1.418], [0.0, 8.019, -1.418], [-4.01, 4.01, -1.418], [-4.01, 10.024, 0.0], [0.0, 2.005, 0.0], [0.0, 6.015, 0.0], [-4.01, 2.005, 0.0], [-4.01, 6.015, 0.0], [-2.005, 6.015, 1.418], [-2.005, 10.024, 1.418], [-6.015, 6.015, 1.418], [2.005, 6.015, 1.418], [-2.005, 2.005, 1.418], [-2.005, 8.019, 2.835], [-6.015, 4.01, 2.835], [2.005, 4.01, 2.835], [2.005, 8.019, 2.835], [-2.005, 4.01, 2.835], [0.0, 4.01, 4.253], [0.0, 8.019, 4.253], [-4.01, 4.01, 4.253], [-4.01, 8.019, 4.253], [0.0, 0.0, 4.253], [0.0, 6.012, 5.674], [-4.001, 2.003, 5.666], [-4.016, 6.015, 5.667], [-4.016, 10.027, 5.674], [-0.001, 2.004, 5.678], [-1.998, 10.034, 7.07], [-2.014, 6.009, 7.079], [-6.012, 6.024, 7.095], [-2.007, 1.998, 7.099], [2.001, 6.02, 7.102], [-2.012, 8.024, 8.465], [-5.963, 4.011, 8.516], [1.955, 4.008, 8.525], [-2.05, 4.007, 8.526], [2.045, 8.024, 8.531], [-4.02, 8.035, 9.868], [-0.01, 8.017, 9.873], [-7.934, 4.023, 9.935], [-0.076, 3.996, 9.95], [-4.01, 4.006, 10.026], [-3.936, 10.003, 11.334], [-0.09, 6.044, 11.34], [-3.999, 6.096, 11.412], [-0.004, 1.997, 11.416], [-0.01, 9.946, 11.432], [1.998, 6.191, 12.607], [-2.008, 1.286, 12.746], [-6.007, 6.597, 12.764], [-2.009, 9.485, 12.879], [-2.019, 6.556, 12.888], [1.817, 4.55, 14.75], [-4.184, 2.641, 14.804], [-3.797, 5.357, 14.834], [2.233, 7.508, 14.857], [-3.432, 8.143, 14.893], [-0.555, 7.884, 14.895], [-0.989, 5.078, 14.932], [-2.988, 10.956, 14.941], [-1.378, 2.333, 15.045], [-6.609, 5.681, 15.084], [-0.237, 0.579, 16.93], [-4.631, 9.795, 16.846], [-4.991, 6.984, 16.895], [-5.368, 4.141, 16.923], [1.006, 9.074, 16.898], [0.64, 6.238, 16.841], [0.271, 3.446, 16.911], [-1.79, 9.408, 16.89], [-2.188, 6.631, 16.898], [-2.596, 3.867, 16.922], [2.198, 7.431, 18.89], [1.819, 4.634, 18.898], [-6.609, 5.797, 18.89], [-2.982, 11.019, 18.887], [-0.588, 7.815, 18.899], [-0.981, 5.015, 18.905], [-1.384, 2.21, 18.916], [-3.384, 8.243, 18.892], [-3.792, 5.418, 18.92], [-4.173, 2.592, 18.93], [0.607, 6.269, 20.922], [0.202, 3.445, 20.915], [-0.199, 0.597, 20.897], [-4.572, 9.859, 20.864], [-2.18, 6.598, 20.908], [-2.588, 3.797, 20.932], [1.029, 9.024, 20.968], [-5.033, 7.017, 20.836], [-5.408, 4.19, 20.913], [-1.725, 9.41, 20.927]]}, "structure_relaxed_in_r2scan": {"lattice_angstrom": [[4.01, 8.019, 0.0], [-8.019, 4.01, 0.0], [0.987, 0.762, 37.874]], "species": ["Al", "Al", "Al", "Al", "Al", "Al", "Al", "Al", "Al", "Al", "Al", "Al", "Al", "Al", "Al", "Al", "As", "As", "As", "As", "As", "Ga", "Ga", "Ga", "Ga", "Ga", "As", "As", "As", "As", "As", "Ga", "Ga", "Ga", "Ga", "Ga", "As", "As", "As", "As", "As", "Ga", "Ga", "Ga", "Ga", "Ga", "As", "As", "As", "As", "As", "Ga", "Ga", "Ga", "Ga", "Ga", "As", "As", "As", "As", "As", "Ga", "Ga", "Ga", "Ga", "Ga", "As", "As", "As", "As", "As", "Ga", "Ga", "Ga", "Ga", "Ga", "As", "As", "As", "As", "As", "Ga", "Ga", "Ga", "Ga", "Ga", "As", "As", "As", "As", "As", "Ga", "Ga", "Ga", "Ga", "Ga", "As", "As", "As", "As", "As", "Al", "Al", "Al", "Al", "Al", "Al", "Al", "Al", "Al", "Al", "Al", "Al", "Al", "Al", "Al", "Al", "Al", "Al", "Al", "Al", "Al", "Al", "Al", "Al", "Al", "Al", "Al", "Al", "Al", "Al", "Al", "Al", "Al", "Al", "Al", "Al", "Al", "Al", "Al", "Al", "Al", "Al", "Al", "Al", "Al"], "cartesian_positions_angstrom": [[-4.423, 7.481, -15.159], [0.441, 1.037, -15.077], [0.809, 3.923, -15.032], [-4.79, 4.594, -15.007], [1.309, 6.65, -14.973], [-1.966, 4.288, -14.942], [-3.92, 10.27, -15.005], [-2.324, 1.48, -14.909], [-1.114, 9.866, -14.857], [-1.573, 7.109, -14.808], [-5.973, 6.319, -13.235], [3.188, 7.97, -12.955], [0.225, 8.088, -12.896], [-3.469, 8.028, -12.836], [-3.479, 3.99, -12.753], [-0.491, 4.024, -12.705], [-4.016, 10.049, -11.475], [-0.022, 1.917, -11.429], [-0.009, 6.061, -11.39], [-3.974, 2.014, -11.358], [-3.988, 6.026, -11.36], [-2.029, 10.087, -9.985], [2.021, 5.94, -9.981], [-6.034, 5.999, -9.901], [-2.018, 1.984, -9.872], [-1.942, 6.058, -9.877], [2.021, 7.962, -8.527], [-2.01, 8.081, -8.522], [-6.02, 8.007, -8.502], [-6.012, 4.004, -8.497], [-1.991, 4.018, -8.499], [0.007, 8.023, -7.108], [-4.004, 8.022, -7.093], [4.003, 8.009, -7.086], [-4.001, 4.011, -7.084], [0.002, 4.01, -7.073], [-4.004, 2.001, -5.676], [-4.008, 6.018, -5.674], [-4.01, 10.02, -5.668], [-0.0, 1.998, -5.671], [-0.001, 6.023, -5.674], [2.005, 6.015, -4.253], [-2.005, 2.005, -4.253], [-2.005, 6.015, -4.253], [-2.005, 10.024, -4.253], [-6.015, 6.015, -4.253], [2.005, 8.019, -2.835], [-2.005, 4.01, -2.835], [-2.005, 8.019, -2.835], [-6.015, 4.01, -2.835], [2.005, 4.01, -2.835], [-4.01, 8.019, -1.418], [4.01, 8.019, -1.418], [0.0, 4.01, -1.418], [0.0, 8.019, -1.418], [-4.01, 4.01, -1.418], [-4.01, 10.024, 0.0], [0.0, 2.005, 0.0], [0.0, 6.015, 0.0], [-4.01, 2.005, 0.0], [-4.01, 6.015, 0.0], [-2.005, 6.015, 1.418], [-2.005, 10.024, 1.418], [-6.015, 6.015, 1.418], [2.005, 6.015, 1.418], [-2.005, 2.005, 1.418], [-2.005, 8.019, 2.835], [-6.015, 4.01, 2.835], [2.005, 4.01, 2.835], [2.005, 8.019, 2.835], [-2.005, 4.01, 2.835], [0.0, 4.01, 4.253], [0.0, 8.019, 4.253], [-4.01, 4.01, 4.253], [-4.01, 8.019, 4.253], [0.0, 0.0, 4.253], [-0.0, 6.012, 5.67], [-4.001, 2.002, 5.664], [-4.022, 6.015, 5.663], [-4.014, 10.026, 5.67], [-0.002, 2.004, 5.675], [-1.998, 10.029, 7.072], [-2.018, 6.003, 7.072], [-6.018, 6.024, 7.099], [-2.006, 1.993, 7.101], [2.003, 6.011, 7.099], [-2.013, 8.015, 8.453], [-5.97, 4.008, 8.508], [1.956, 4.009, 8.523], [-2.055, 4.008, 8.512], [2.046, 8.012, 8.521], [-4.016, 8.022, 9.866], [-0.009, 8.005, 9.856], [-7.939, 4.02, 9.934], [-0.086, 3.993, 9.939], [-4.015, 4.009, 10.009], [-3.918, 9.992, 11.32], [-0.094, 6.039, 11.323], [-3.998, 6.087, 11.401], [-0.017, 1.998, 11.394], [-0.019, 9.938, 11.384], [2.005, 6.05, 12.589], [-2.034, 1.337, 12.74], [-6.019, 6.641, 12.729], [-1.976, 9.529, 12.885], [-2.026, 6.499, 12.896], [1.829, 4.546, 14.785], [-4.189, 2.618, 14.891], [-3.8, 5.418, 14.923], [2.228, 7.478, 14.796], [-3.403, 8.176, 14.878], [-0.547, 7.88, 14.862], [-0.986, 5.07, 14.963], [-2.999, 10.982, 14.931], [-1.368, 2.283, 15.051], [-6.62, 5.739, 15.063], [-0.218, 0.574, 16.907], [-4.612, 9.817, 16.841], [-4.992, 7.008, 16.908], [-5.397, 4.169, 16.915], [1.011, 9.046, 16.887], [0.647, 6.249, 16.844], [0.25, 3.45, 16.917], [-1.79, 9.413, 16.89], [-2.175, 6.628, 16.914], [-2.586, 3.851, 16.913], [2.214, 7.428, 18.892], [1.8, 4.64, 18.9], [-6.613, 5.804, 18.886], [-2.987, 11.02, 18.898], [-0.561, 7.826, 18.919], [-0.984, 5.046, 18.931], [-1.386, 2.216, 18.904], [-3.376, 8.243, 18.887], [-3.79, 5.423, 18.913], [-4.17, 2.598, 18.912], [0.622, 6.264, 20.925], [0.204, 3.445, 20.914], [-0.185, 0.607, 20.893], [-4.587, 9.866, 20.868], [-2.164, 6.609, 20.938], [-2.586, 3.797, 20.935], [1.03, 9.033, 20.953], [-5.016, 7.02, 20.856], [-5.401, 4.2, 20.916], [-1.741, 9.43, 20.918]]}}, {"contact_face": "(111)", "contact_strains_percent": [0.4, -3.4], "area_angstrom2": 80.4, "formula": "Al61As47Ga40", "electron_barrier_eV": 0.56, "hole_barrier_eV": 0.67, "interface_energy_J_per_m2": 0.69, "rough_electron_barriers_at_the_semiconductors_upper_and_lower_faces_from_the_field_in_its_middle_eV": [0.71, 0.41], "k_mesh": [6, 2, 1], "largest_force_eV_per_angstrom": 0.078, "relaxation_settled": true, "thickest_mixed_layer_angstrom": 1.3, "contact_atoms": 61, "contact_atoms_over_3.6_angstrom_from_the_semiconductors": 41, "structure_from_the_learned_potential": {"lattice_angstrom": [[4.01, 4.01, 0.0], [-12.029, 8.019, 0.0], [-3.538, 5.19, 37.948]], "species": ["Al", "Al", "Al", "Al", "Al", "Al", "Al", "Al", "Al", "Al", "Al", "Al", "Al", "Al", "Al", "Al", "Al", "Al", "Al", "As", "As", "As", "As", "As", "Ga", "Ga", "Ga", "Ga", "Ga", "As", "As", "As", "As", "As", "Ga", "Ga", "Ga", "Ga", "Ga", "As", "As", "As", "As", "As", "Ga", "Ga", "Ga", "Ga", "Ga", "As", "As", "As", "As", "As", "Ga", "Ga", "Ga", "Ga", "Ga", "As", "As", "As", "As", "As", "Ga", "Ga", "Ga", "Ga", "Ga", "As", "As", "As", "As", "As", "Ga", "Ga", "Ga", "Ga", "Ga", "As", "As", "As", "As", "As", "Ga", "Ga", "Ga", "Ga", "Ga", "As", "As", "As", "As", "As", "Ga", "Ga", "Ga", "Ga", "Ga", "As", "As", "As", "As", "As", "Al", "Al", "Al", "Al", "Al", "Al", "As", "As", "Al", "Al", "Al", "Al", "Al", "Al", "Al", "Al", "Al", "Al", "Al", "Al", "Al", "Al", "Al", "Al", "Al", "Al", "Al", "Al", "Al", "Al", "Al", "Al", "Al", "Al", "Al", "Al", "Al", "Al", "Al", "Al", "Al", "Al", "Al", "Al"], "cartesian_positions_angstrom": [[-5.169, 3.521, -15.336], [-3.207, 5.484, -15.349], [-3.81, 8.165, -15.326], [-5.838, 6.232, -15.296], [-9.167, 9.47, -15.136], [0.165, 2.122, -15.15], [-6.454, 8.887, -15.238], [-8.535, 6.842, -15.203], [-0.527, 4.81, -15.165], [-2.491, 2.782, -15.168], [-11.207, 7.486, -15.136], [2.122, 4.112, -15.112], [-6.367, 4.865, -13.141], [-1.92, 6.152, -13.098], [-3.75, 3.992, -12.955], [0.616, 4.057, -12.832], [-7.59, 8.015, -12.88], [3.494, 4.043, -12.827], [-4.902, 7.835, -12.91], [-8.068, 10.02, -11.472], [0.02, 2.042, -11.471], [0.06, 6.029, -11.366], [-8.021, 5.96, -11.464], [-4.043, 5.978, -11.374], [-10.03, 9.976, -9.99], [-6.086, 10.036, -9.994], [-1.904, 2.039, -9.918], [-1.991, 6.03, -9.889], [-6.078, 5.978, -9.883], [2.023, 3.99, -8.566], [-6.03, 8.032, -8.549], [-10.024, 8.005, -8.538], [-1.991, 4.02, -8.492], [-2.011, 8.009, -8.468], [4.009, 3.998, -7.106], [0.038, 4.01, -7.097], [-8.028, 8.022, -7.1], [-4.041, 8.021, -7.082], [-3.999, 4.008, -7.064], [0.004, 1.998, -5.69], [-8.022, 6.019, -5.682], [-8.021, 10.021, -5.682], [0.006, 6.006, -5.676], [-4.014, 6.018, -5.674], [-6.015, 10.024, -4.253], [-2.005, 6.015, -4.253], [-6.015, 6.015, -4.253], [2.005, 2.005, -4.253], [-2.005, 2.005, -4.253], [-10.024, 8.019, -2.835], [-6.015, 4.01, -2.835], [-6.015, 8.019, -2.835], [2.005, 4.01, -2.835], [-2.005, 4.01, -2.835], [-4.01, 8.019, -1.418], [0.0, 4.01, -1.418], [-4.01, 4.01, -1.418], [-8.019, 8.019, -1.418], [0.0, 0.0, -1.418], [-8.019, 6.015, 0.0], [0.0, 6.015, 0.0], [-4.01, 6.015, 0.0], [-8.019, 10.024, 0.0], [0.0, 2.005, 0.0], [-2.005, 6.015, 1.418], [2.005, 2.005, 1.418], [-2.005, 2.005, 1.418], [-6.015, 6.015, 1.418], [-6.015, 10.024, 1.418], [-2.005, 8.019, 2.835], [2.005, 4.01, 2.835], [-2.005, 4.01, 2.835], [-6.015, 8.019, 2.835], [-10.024, 8.019, 2.835], [0.0, 4.01, 4.253], [-8.019, 8.019, 4.253], [0.0, 0.0, 4.253], [-4.01, 4.01, 4.253], [-4.01, 8.019, 4.253], [-0.005, 6.012, 5.67], [-8.012, 10.024, 5.669], [0.008, 2.007, 5.671], [-4.025, 6.014, 5.668], [-8.026, 6.015, 5.687], [-2.023, 6.004, 7.075], [2.021, 2.017, 7.086], [-2.003, 2.005, 7.08], [-6.018, 6.017, 7.106], [-6.025, 10.033, 7.111], [-2.013, 4.007, 8.493], [2.021, 4.016, 8.502], [-2.015, 7.994, 8.509], [-10.035, 8.047, 8.528], [-6.026, 8.023, 8.537], [0.004, 4.015, 9.887], [-4.015, 3.982, 9.923], [-4.005, 8.028, 9.94], [-8.044, 8.022, 9.952], [-0.006, 0.047, 9.966], [-4.085, 5.993, 11.321], [-7.963, 10.043, 11.354], [0.049, 5.958, 11.369], [-8.029, 6.011, 11.409], [-0.037, 2.096, 11.398], [-2.053, 5.582, 12.601], [2.053, 2.419, 12.679], [-6.02, 6.086, 12.84], [-6.016, 9.888, 12.858], [1.157, 4.83, 13.378], [-1.365, 3.145, 13.318], [-2.021, 7.736, 13.864], [-10.081, 8.229, 13.854], [-6.024, 7.954, 14.788], [-2.68, 4.651, 15.693], [2.626, 3.264, 15.533], [-0.038, 3.939, 15.64], [-2.01, 1.959, 15.642], [-6.698, 10.515, 15.722], [-3.55, 7.31, 15.789], [-0.648, 6.66, 15.723], [-5.378, 5.388, 15.75], [-8.025, 5.944, 15.79], [-8.5, 8.593, 15.738], [0.595, 1.254, 15.709], [-7.099, 9.083, 18.142], [-4.462, 8.432, 18.141], [-9.132, 7.087, 18.0], [-6.446, 6.445, 18.091], [-3.791, 5.751, 18.127], [-1.125, 5.098, 18.045], [1.53, 4.419, 17.971], [-5.805, 3.751, 18.03], [-3.138, 3.088, 18.07], [-0.478, 2.427, 18.041], [-9.805, 9.771, 17.928], [-11.822, 7.76, 17.963], [-7.592, 7.532, 20.429], [-4.916, 6.864, 20.455], [-5.58, 9.553, 20.43], [-6.921, 4.877, 20.428], [-4.253, 4.201, 20.453], [-1.581, 3.559, 20.352], [1.093, 2.897, 20.332], [-2.247, 6.222, 20.437], [0.421, 5.547, 20.44], [-0.925, 0.886, 20.311], [-10.274, 8.224, 20.277], [-8.291, 10.238, 20.31]]}, "structure_relaxed_in_r2scan": {"lattice_angstrom": [[4.01, 4.01, 0.0], [-12.029, 8.019, 0.0], [-3.384, 5.105, 37.909]], "species": ["Al", "Al", "Al", "Al", "Al", "Al", "Al", "Al", "Al", "Al", "Al", "Al", "Al", "Al", "Al", "Al", "Al", "Al", "Al", "As", "As", "As", "As", "As", "Ga", "Ga", "Ga", "Ga", "Ga", "As", "As", "As", "As", "As", "Ga", "Ga", "Ga", "Ga", "Ga", "As", "As", "As", "As", "As", "Ga", "Ga", "Ga", "Ga", "Ga", "As", "As", "As", "As", "As", "Ga", "Ga", "Ga", "Ga", "Ga", "As", "As", "As", "As", "As", "Ga", "Ga", "Ga", "Ga", "Ga", "As", "As", "As", "As", "As", "Ga", "Ga", "Ga", "Ga", "Ga", "As", "As", "As", "As", "As", "Ga", "Ga", "Ga", "Ga", "Ga", "As", "As", "As", "As", "As", "Ga", "Ga", "Ga", "Ga", "Ga", "As", "As", "As", "As", "As", "Al", "Al", "Al", "Al", "Al", "Al", "As", "As", "Al", "Al", "Al", "Al", "Al", "Al", "Al", "Al", "Al", "Al", "Al", "Al", "Al", "Al", "Al", "Al", "Al", "Al", "Al", "Al", "Al", "Al", "Al", "Al", "Al", "Al", "Al", "Al", "Al", "Al", "Al", "Al", "Al", "Al", "Al", "Al"], "cartesian_positions_angstrom": [[-5.202, 3.524, -15.359], [-3.25, 5.488, -15.331], [-3.848, 8.187, -15.305], [-5.856, 6.246, -15.282], [-9.178, 9.496, -15.07], [0.147, 2.155, -15.183], [-6.498, 8.894, -15.215], [-8.533, 6.866, -15.222], [-0.536, 4.815, -15.17], [-2.53, 2.8, -15.169], [-11.198, 7.506, -15.172], [2.116, 4.145, -15.113], [-6.414, 4.878, -13.15], [-1.921, 6.129, -13.118], [-3.793, 4.031, -12.946], [0.604, 4.042, -12.839], [-7.587, 7.988, -12.865], [3.502, 3.989, -12.829], [-4.913, 7.721, -12.915], [-8.043, 9.992, -11.442], [0.021, 2.017, -11.476], [0.102, 6.031, -11.376], [-8.02, 5.943, -11.442], [-4.024, 5.957, -11.319], [-10.026, 9.962, -9.992], [-6.072, 10.028, -9.97], [-1.877, 2.048, -9.903], [-1.962, 6.028, -9.886], [-6.081, 5.995, -9.866], [2.024, 3.984, -8.568], [-6.022, 8.036, -8.516], [-10.019, 8.003, -8.523], [-1.967, 4.023, -8.478], [-1.994, 8.014, -8.462], [4.008, 3.998, -7.111], [0.052, 4.009, -7.093], [-8.024, 8.023, -7.093], [-4.024, 8.016, -7.08], [-3.986, 4.011, -7.067], [0.005, 1.996, -5.682], [-8.018, 6.018, -5.674], [-8.021, 10.025, -5.674], [0.01, 6.009, -5.669], [-4.011, 6.016, -5.664], [-6.015, 10.024, -4.253], [-2.005, 6.015, -4.253], [-6.015, 6.015, -4.253], [2.005, 2.005, -4.253], [-2.005, 2.005, -4.253], [-10.024, 8.019, -2.835], [-6.015, 4.01, -2.835], [-6.015, 8.019, -2.835], [2.005, 4.01, -2.835], [-2.005, 4.01, -2.835], [-4.01, 8.019, -1.418], [0.0, 4.01, -1.418], [-4.01, 4.01, -1.418], [-8.019, 8.019, -1.418], [0.0, 0.0, -1.418], [-8.019, 6.015, 0.0], [0.0, 6.015, 0.0], [-4.01, 6.015, 0.0], [-8.019, 10.024, 0.0], [0.0, 2.005, 0.0], [-2.005, 6.015, 1.418], [2.005, 2.005, 1.418], [-2.005, 2.005, 1.418], [-6.015, 6.015, 1.418], [-6.015, 10.024, 1.418], [-2.005, 8.019, 2.835], [2.005, 4.01, 2.835], [-2.005, 4.01, 2.835], [-6.015, 8.019, 2.835], [-10.024, 8.019, 2.835], [0.0, 4.01, 4.253], [-8.019, 8.019, 4.253], [0.0, 0.0, 4.253], [-4.01, 4.01, 4.253], [-4.01, 8.019, 4.253], [-0.011, 6.011, 5.664], [-8.016, 10.023, 5.668], [0.001, 2.006, 5.67], [-4.034, 6.015, 5.667], [-8.035, 6.016, 5.686], [-2.03, 6.003, 7.072], [2.014, 2.013, 7.088], [-2.014, 1.997, 7.081], [-6.03, 6.018, 7.113], [-6.035, 10.029, 7.123], [-2.034, 4.002, 8.479], [2.011, 4.009, 8.504], [-2.031, 7.993, 8.501], [-10.056, 8.049, 8.53], [-6.045, 8.021, 8.546], [-0.022, 3.996, 9.876], [-4.034, 3.984, 9.914], [-4.016, 8.022, 9.948], [-8.072, 8.022, 9.972], [-0.021, 0.041, 9.984], [-4.102, 5.982, 11.318], [-8.003, 10.049, 11.376], [0.019, 5.952, 11.319], [-8.056, 6.005, 11.416], [-0.075, 2.099, 11.421], [-2.051, 5.603, 12.582], [2.005, 2.443, 12.705], [-6.04, 6.109, 12.84], [-6.05, 9.87, 12.87], [1.151, 4.902, 13.344], [-1.353, 3.21, 13.38], [-2.087, 7.755, 13.822], [-10.097, 8.224, 13.837], [-6.037, 7.955, 14.831], [-2.697, 4.668, 15.708], [2.635, 3.31, 15.596], [-0.036, 3.99, 15.637], [-2.06, 1.988, 15.66], [-6.702, 10.542, 15.688], [-3.546, 7.348, 15.778], [-0.714, 6.709, 15.714], [-5.372, 5.395, 15.741], [-8.02, 5.982, 15.754], [-8.509, 8.622, 15.681], [0.587, 1.291, 15.685], [-7.075, 9.066, 18.069], [-4.423, 8.43, 18.114], [-9.104, 7.084, 17.996], [-6.416, 6.432, 18.06], [-3.761, 5.761, 18.11], [-1.104, 5.093, 18.032], [1.574, 4.397, 18.023], [-5.759, 3.762, 18.023], [-3.104, 3.069, 18.045], [-0.451, 2.409, 18.028], [-9.783, 9.743, 17.91], [-11.805, 7.742, 17.935], [-7.544, 7.52, 20.351], [-4.869, 6.854, 20.41], [-5.53, 9.53, 20.384], [-6.874, 4.857, 20.389], [-4.217, 4.186, 20.415], [-1.54, 3.516, 20.336], [1.141, 2.857, 20.288], [-2.191, 6.194, 20.371], [0.465, 5.519, 20.43], [-0.87, 0.855, 20.287], [-10.24, 8.196, 20.266], [-8.238, 10.218, 20.28]]}}, {"contact_face": "(110)", "contact_strains_percent": [0.4, -5.3], "area_angstrom2": 64.3, "formula": "Al51As38Ga32", "electron_barrier_eV": 0.66, "hole_barrier_eV": 0.57, "interface_energy_J_per_m2": 0.65, "k_mesh": [6, 2, 1], "largest_force_eV_per_angstrom": 0.111, "relaxation_settled": true, "thickest_mixed_layer_angstrom": 1.4, "contact_atoms": 51, "contact_atoms_over_3.6_angstrom_from_the_semiconductors": 34, "structure_from_the_learned_potential": {"lattice_angstrom": [[4.01, 4.01, 0.0], [-8.019, 8.019, 0.0], [0.798, -2.351, 39.183]], "species": ["Al", "Al", "Al", "Al", "Al", "Al", "Al", "Al", "Al", "Al", "Al", "Al", "Al", "Al", "As", "Al", "Al", "Al", "Al", "As", "As", "As", "As", "Ga", "Ga", "Ga", "Ga", "As", "As", "As", "As", "Ga", "Ga", "Ga", "Ga", "As", "As", "As", "As", "Ga", "Ga", "Ga", "Ga", "As", "As", "As", "As", "Ga", "Ga", "Ga", "Ga", "As", "As", "As", "As", "Ga", "Ga", "Ga", "Ga", "As", "As", "As", "As", "Ga", "Ga", "Ga", "Ga", "As", "As", "As", "As", "Ga", "Ga", "Ga", "Ga", "As", "As", "As", "As", "Ga", "Ga", "Ga", "Ga", "As", "As", "As", "As", "Al", "Al", "Al", "Al", "As", "Al", "Al", "Al", "Al", "Al", "Al", "Al", "Al", "Al", "Al", "Al", "Al", "Al", "Al", "Al", "Al", "Al", "Al", "Al", "Al", "Al", "Al", "Al", "Al", "Al", "Al", "Al", "Al", "Al"], "cartesian_positions_angstrom": [[-6.115, 8.135, -17.244], [-4.135, 10.108, -17.234], [-3.445, 5.451, -17.132], [-1.417, 7.464, -17.132], [1.268, 4.758, -17.11], [-0.766, 2.707, -17.036], [-1.82, 9.829, -15.781], [1.622, 2.398, -15.694], [-3.867, 7.814, -15.734], [3.681, 4.293, -15.708], [-0.956, 5.234, -15.633], [1.606, 5.194, -14.443], [-1.668, 7.548, -14.417], [-6.112, 8.116, -14.314], [-2.005, 3.64, -14.055], [-3.893, 7.973, -12.921], [3.673, 4.076, -12.9], [0.049, 3.978, -12.717], [-3.957, 4.005, -12.616], [-4.032, 10.031, -11.522], [-3.996, 6.072, -11.35], [0.034, 1.955, -11.346], [-0.01, 5.98, -11.262], [-2.048, 10.07, -9.996], [-5.964, 9.965, -9.958], [-1.981, 1.996, -9.889], [-2.021, 6.027, -9.86], [-2.021, 8.069, -8.527], [2.028, 3.967, -8.527], [-6.008, 8.004, -8.508], [-2.009, 4.003, -8.482], [0.016, 4.001, -7.093], [4.011, 4.005, -7.088], [-0.015, 8.025, -7.086], [-4.006, 8.018, -7.086], [0.001, 2.0, -5.672], [-0.001, 6.011, -5.678], [-4.008, 6.015, -5.669], [-4.01, 10.022, -5.67], [-6.015, 6.015, -4.253], [2.005, 2.005, -4.253], [2.005, 6.015, -4.253], [-2.005, 6.015, -4.253], [-6.015, 8.019, -2.835], [2.005, 4.01, -2.835], [-2.005, 4.01, -2.835], [-2.005, 8.019, -2.835], [-4.01, 4.01, -1.418], [-4.01, 8.019, -1.418], [4.01, 4.01, -1.418], [0.0, 4.01, -1.418], [-4.01, 6.015, 0.0], [-4.01, 10.024, 0.0], [0.0, 2.005, 0.0], [0.0, 6.015, 0.0], [2.005, 6.015, 1.418], [-2.005, 6.015, 1.418], [-6.015, 6.015, 1.418], [2.005, 2.005, 1.418], [-2.005, 4.01, 2.835], [-2.005, 8.019, 2.835], [-6.015, 8.019, 2.835], [2.005, 4.01, 2.835], [4.01, 4.01, 4.253], [0.0, 4.01, 4.253], [0.0, 8.019, 4.253], [-4.01, 8.019, 4.253], [0.003, 2.005, 5.671], [-0.007, 6.012, 5.672], [-4.009, 6.016, 5.674], [-4.008, 10.024, 5.67], [1.999, 5.996, 7.077], [-6.01, 10.023, 7.087], [-6.011, 6.02, 7.089], [-2.009, 6.036, 7.099], [-2.03, 3.998, 8.478], [-6.01, 8.022, 8.513], [2.037, 3.995, 8.516], [-2.025, 8.047, 8.539], [-0.015, 3.952, 9.846], [-4.011, 4.039, 9.928], [-4.041, 8.096, 9.967], [-7.98, 7.983, 9.965], [-0.07, 5.954, 11.238], [0.076, 1.999, 11.364], [-4.009, 6.077, 11.387], [-3.991, 10.046, 11.505], [1.955, 5.89, 12.567], [-1.98, 6.153, 12.787], [-1.9, 9.894, 12.951], [1.982, 2.126, 13.022], [-2.42, 3.964, 13.912], [-1.02, 7.748, 14.604], [-5.744, 8.059, 14.691], [1.771, 4.402, 14.686], [-0.31, 2.627, 14.818], [-3.76, 10.072, 14.874], [-0.671, 5.169, 15.949], [-3.365, 7.71, 16.183], [0.021, 0.367, 16.255], [-5.284, 5.785, 16.214], [2.008, 2.325, 16.327], [-2.701, 3.095, 16.256], [-5.665, 8.063, 17.733], [-2.901, 5.394, 17.642], [-0.376, 2.817, 17.614], [-3.635, 10.058, 17.688], [-0.978, 7.407, 17.595], [1.656, 4.774, 17.62], [-5.285, 5.714, 19.084], [-2.62, 3.065, 19.173], [-0.024, 0.466, 19.11], [-3.306, 7.738, 19.111], [-0.581, 5.08, 19.125], [1.977, 2.455, 19.111], [-0.968, 7.426, 20.554], [1.718, 4.741, 20.683], [-3.664, 10.121, 20.507], [-2.931, 5.404, 20.55], [-0.292, 2.73, 20.697], [-5.697, 8.131, 20.561]]}, "structure_relaxed_in_r2scan": {"lattice_angstrom": [[4.01, 4.01, 0.0], [-8.019, 8.019, 0.0], [0.726, -2.351, 39.056]], "species": ["Al", "Al", "Al", "Al", "Al", "Al", "Al", "Al", "Al", "Al", "Al", "Al", "Al", "Al", "As", "Al", "Al", "Al", "Al", "As", "As", "As", "As", "Ga", "Ga", "Ga", "Ga", "As", "As", "As", "As", "Ga", "Ga", "Ga", "Ga", "As", "As", "As", "As", "Ga", "Ga", "Ga", "Ga", "As", "As", "As", "As", "Ga", "Ga", "Ga", "Ga", "As", "As", "As", "As", "Ga", "Ga", "Ga", "Ga", "As", "As", "As", "As", "Ga", "Ga", "Ga", "Ga", "As", "As", "As", "As", "Ga", "Ga", "Ga", "Ga", "As", "As", "As", "As", "Ga", "Ga", "Ga", "Ga", "As", "As", "As", "As", "Al", "Al", "Al", "Al", "As", "Al", "Al", "Al", "Al", "Al", "Al", "Al", "Al", "Al", "Al", "Al", "Al", "Al", "Al", "Al", "Al", "Al", "Al", "Al", "Al", "Al", "Al", "Al", "Al", "Al", "Al", "Al", "Al", "Al"], "cartesian_positions_angstrom": [[-6.067, 8.125, -17.18], [-4.078, 10.1, -17.136], [-3.391, 5.406, -17.102], [-1.364, 7.431, -17.13], [1.274, 4.788, -17.12], [-0.759, 2.734, -17.063], [-1.722, 9.773, -15.761], [1.612, 2.462, -15.673], [-3.803, 7.75, -15.745], [3.665, 4.344, -15.704], [-0.996, 5.139, -15.598], [1.546, 5.18, -14.438], [-1.636, 7.465, -14.413], [-6.1, 8.137, -14.391], [-2.08, 3.601, -14.017], [-3.909, 7.994, -12.943], [3.708, 4.089, -12.925], [-0.042, 4.008, -12.704], [-3.998, 4.024, -12.578], [-4.033, 10.048, -11.529], [-4.001, 6.103, -11.344], [0.017, 1.968, -11.351], [-0.03, 5.994, -11.222], [-2.056, 10.081, -10.001], [-5.976, 9.971, -9.974], [-1.986, 1.997, -9.893], [-2.034, 6.033, -9.852], [-2.026, 8.08, -8.521], [2.023, 3.969, -8.528], [-6.016, 8.014, -8.51], [-2.017, 4.006, -8.478], [0.011, 4.005, -7.097], [4.006, 4.006, -7.091], [-0.02, 8.028, -7.086], [-4.011, 8.025, -7.089], [-0.0, 2.003, -5.673], [-0.003, 6.014, -5.677], [-4.009, 6.02, -5.67], [-4.011, 10.026, -5.668], [-6.015, 6.015, -4.253], [2.005, 2.005, -4.253], [2.005, 6.015, -4.253], [-2.005, 6.015, -4.253], [-6.015, 8.019, -2.835], [2.005, 4.01, -2.835], [-2.005, 4.01, -2.835], [-2.005, 8.019, -2.835], [-4.01, 4.01, -1.418], [-4.01, 8.019, -1.418], [4.01, 4.01, -1.418], [0.0, 4.01, -1.418], [-4.01, 6.015, 0.0], [-4.01, 10.024, 0.0], [0.0, 2.005, 0.0], [0.0, 6.015, 0.0], [2.005, 6.015, 1.418], [-2.005, 6.015, 1.418], [-6.015, 6.015, 1.418], [2.005, 2.005, 1.418], [-2.005, 4.01, 2.835], [-2.005, 8.019, 2.835], [-6.015, 8.019, 2.835], [2.005, 4.01, 2.835], [4.01, 4.01, 4.253], [0.0, 4.01, 4.253], [0.0, 8.019, 4.253], [-4.01, 8.019, 4.253], [0.001, 2.005, 5.675], [-0.009, 6.01, 5.674], [-4.006, 6.015, 5.676], [-4.002, 10.024, 5.67], [1.997, 5.989, 7.086], [-6.006, 10.024, 7.09], [-6.009, 6.015, 7.098], [-2.006, 6.025, 7.11], [-2.026, 3.987, 8.488], [-6.002, 8.025, 8.512], [2.043, 3.991, 8.526], [-2.021, 8.038, 8.539], [-0.01, 3.94, 9.864], [-4.01, 4.032, 9.942], [-4.035, 8.082, 9.974], [-7.966, 7.982, 9.975], [-0.06, 5.944, 11.237], [0.093, 1.99, 11.386], [-4.007, 6.067, 11.394], [-3.965, 10.043, 11.485], [1.962, 5.888, 12.576], [-1.974, 6.127, 12.792], [-1.893, 9.949, 12.986], [2.028, 2.148, 13.025], [-2.449, 3.95, 13.896], [-0.985, 7.696, 14.619], [-5.736, 8.076, 14.729], [1.756, 4.446, 14.734], [-0.32, 2.656, 14.837], [-3.788, 10.114, 14.867], [-0.638, 5.14, 16.068], [-3.368, 7.722, 16.182], [0.013, 0.394, 16.238], [-5.303, 5.778, 16.184], [2.0, 2.346, 16.304], [-2.663, 3.09, 16.258], [-5.669, 8.068, 17.713], [-2.95, 5.426, 17.62], [-0.352, 2.789, 17.64], [-3.648, 10.082, 17.677], [-0.975, 7.436, 17.584], [1.674, 4.765, 17.649], [-5.298, 5.733, 19.052], [-2.646, 3.085, 19.117], [-0.012, 0.438, 19.08], [-3.309, 7.743, 19.075], [-0.616, 5.101, 19.036], [1.989, 2.433, 19.07], [-0.985, 7.421, 20.485], [1.683, 4.758, 20.546], [-3.664, 10.098, 20.462], [-2.963, 5.411, 20.47], [-0.333, 2.746, 20.572], [-5.676, 8.112, 20.524]]}}], "notes_on_the_results": {"notes": ["in cells 1, 2, 3 and 4 the two interfaces together are rich in the semiconductor's anions, as the search could choose among a face's endings and add atoms; a real contact with fewer to draw on could have another barrier", "the chemical potentials given are in the middle of the range that the two crystals allow; the search could add or remove atoms at those, as if from a reservoir, and the interface energy includes what that gained; had the two crystals been their only source, with pure elements left over, the same cells would give about 0.9 J/m², or less if those elements reacted in turn", "the calculated gap is 0.2 to 0.4 eV narrower than the measured one"]}, "run_times": ["structure search with the learned potential PET-MAD, 6 runs (116 to 148 atoms): 433 to 968 s each on 16 vCPUs (AMD EPYC, Intel Xeon).", "r²SCAN relaxation in our DFT code, 4 runs (116 to 148 atoms): 84 to 104 s each on 16 vCPUs (AMD EPYC, Intel Xeon).", "r²SCAN single point in our DFT code (116 atoms): 266 s on 16 vCPUs (AMD EPYC).", "r²SCAN single point in our DFT code, 3 runs (121 to 148 atoms): 82 to 534 s each on 16 vCPUs (AMD EPYC, Intel Xeon)."]}